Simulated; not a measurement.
{"material": "amorphous In₇₆Sn₁₇Hf₇ oxide", "family": "amorphous oxide semiconductors", "design": {"base": "In", "second": "Sn", "second_percent": 17, "third": "Hf", "third_percent": 7, "fourth": null, "fourth_percent": 0}, "nominal_atomic_percent": {"Hf": 2.67, "In": 29.01, "O": 61.83, "Sn": 6.49}, "method": "One cell of this glass, which learned potentials quenched from the melt and DFT then relaxed. One cell's values scatter about the glass's. Springs kept the hot anions from pairing. So fast a quench leaves more disorder than a real glass has, and the composition may really crystallise or unmix. VASP then calculated the cells in r²SCAN+rVV10 at one k-point, without spin. A cell counts as relaxed if no force is over 0.15 eV/Å. A learned potential proposes how the ions follow a strain or a field, and directions in which it slides are pinned. That can leave one cell's modulus a fifth too high. The moduli are Voigt's averages, an upper bound. Neighbours are counted within 1.32 times the cation's usual distance to its three nearest anions, and their means are over the cations. The mean bond length averages each kind of bond's median. The formation energy is from the elements' crystals and molecules, whose runs had their own cutoff and k-meshes, with no correction. The electrons' responses are plain r²SCAN's. ε∞ is from our DFT code, by perturbation theory on a 3×3×3 mesh, with the cells as VASP had relaxed them. The ions' part of κ is VASP's, with Born charges from a finite field at one k-point. The spectrum is VASP's, of independent electrons on a 3×3×3 mesh, with the empty bands raised by HSE06's shift. Tauc's line is fitted where α is 30,000 to 200,000 per cm, and no gap is given where it ends well below the cells' lowest transitions. The index is at 633 nm, from our DFT code's ε∞, with that spectrum's dispersion.", "check_against_measurements": {"summary": "Against measurements on dense films and bulk glasses of oxides and oxynitrides, this method's mean error, and its root-mean-square error in a change, were: density 1% low and 5% (45 cases); Young's modulus 18% low and 21% (29 cases); index 1% high and 3% (34 cases); dielectric constant κ 3% low and 37% (76 cases); Tauc gap 13% low and 23% (31 cases, and 1 with no value). Over amorphous materials of all sorts, they were 1% high and 2% for 50 bond lengths, and 1% high and 13% for 53 coordination numbers. No formation energy or thermal conductivity was compared. Those cases had ε∞ from VASP's finite field at one k-point, so the index and κ with our DFT code's ε∞ haven't been compared with measurements.", "properties": {"density": {"bar": "met", "least_change_taken_as_resolved": "12%"}, "Young's modulus": {"bar": "missed, with an error in a change of 21% (23% among films), against a bar of 11% and 64% for predicting no change", "least_change_taken_as_resolved": "26%"}, "refractive index": {"bar": "missed, with an error in a change of 4.1% among films, against a bar of 3.5% and 19% for predicting no change", "least_change_taken_as_resolved": "7%"}, "dielectric constant κ": {"bar": "missed, with an error in a change of 37% (45% among films), against a bar of 15% and 90% for predicting no change", "least_change_taken_as_resolved": "57%"}, "mean bond length": {"bar": "missed, with an error in a change of 2.7% among films, against a bar of 2% and 22% for predicting no change", "least_change_taken_as_resolved": "4%"}, "mean coordination number": {"bar": "missed, with an error in a change of 13% (15% among films), against a bar of 10% and 69% for predicting no change", "least_change_taken_as_resolved": "17%"}}}, "atoms_in_the_cell": {"Hf": 2, "In": 30, "O": 63, "Sn": 7}, "density_g_per_cm3": 7.068, "youngs_modulus_gpa": 139.169, "mean_coordination": 5.846, "mean_bond_length_angstrom": 2.148, "formation_energy_ev_per_atom": -1.913, "static_dielectric_constant": 17.969, "refractive_index": 2.185, "tauc_gap_ev": 2.25, "bulk_modulus_gpa": 130.621, "shear_modulus_gpa": 52.619, "electronic_dielectric_constant": 4.489, "hse06_gap_between_levels_at_gamma_ev": 2.113, "failures": [], "structure_from_the_learned_potential": {"cubic_cell_side_angstrom": 10.995, "positions_angstrom": {"Hf": [[6.14, 2.661, 4.539], [8.035, 5.417, 4.559]], "In": [[6.023, 5.99, 7.486], [0.828, 9.508, 7.083], [8.276, 5.617, 9.777], [3.095, 3.898, 6.458], [4.655, 1.768, 1.082], [0.126, 6.087, 6.499], [1.664, 7.66, 1.824], [4.237, 6.199, 3.77], [3.009, 1.364, 8.991], [8.112, 2.405, 10.785], [6.179, 8.794, 5.15], [6.193, 0.603, 7.632], [5.345, 3.736, 9.4], [8.627, 0.098, 5.396], [2.296, 9.616, 10.361], [0.972, 1.47, 0.685], [0.33, 3.601, 9.101], [4.741, 9.526, 2.065], [9.777, 5.546, 1.472], [9.743, 2.544, 3.202], [2.495, 1.772, 3.816], [4.515, 6.933, 10.72], [9.85, 0.339, 9.255], [1.077, 4.961, 3.749], [6.912, 10.03, 10.244], [9.975, 8.757, 0.064], [7.209, 7.686, 1.587], [1.27, 6.583, 9.302], [6.249, 4.566, 1.791], [8.721, 8.332, 7.26]], "O": [[0.652, 4.476, 1.549], [7.416, 9.938, 6.608], [1.353, 5.08, 7.783], [5.918, 4.974, 3.946], [7.994, 3.376, 4.185], [3.277, 7.958, 9.152], [3.274, 8.617, 0.956], [2.665, 5.906, 10.667], [7.342, 1.817, 6.405], [4.741, 2.021, 8.161], [2.462, 8.595, 6.256], [0.041, 7.691, 7.874], [1.928, 2.957, 10.346], [10.099, 9.211, 5.814], [3.029, 0.568, 10.964], [8.289, 9.686, 0.898], [10.238, 2.141, 10.348], [1.431, 9.075, 3.47], [10.537, 7.704, 2.079], [0.14, 6.796, 4.596], [9.989, 4.638, 3.441], [7.755, 7.343, 5.332], [6.06, 2.243, 10.629], [5.934, 0.041, 1.182], [1.747, 0.343, 5.365], [4.511, 4.082, 0.443], [2.601, 5.888, 2.442], [2.893, 2.625, 1.948], [0.896, 8.019, 10.789], [3.621, 10.993, 3.196], [5.872, 8.503, 0.174], [7.742, 3.719, 8.895], [7.967, 6.631, 8.023], [6.956, 0.716, 4.125], [8.626, 1.531, 1.699], [8.044, 6.176, 2.696], [8.981, 9.329, 9.208], [4.156, 2.613, 5.068], [8.075, 4.353, 0.659], [9.402, 5.0, 6.126], [7.786, 0.747, 9.305], [1.861, 2.433, 7.624], [4.627, 10.228, 5.996], [6.632, 9.152, 3.059], [4.271, 8.316, 3.911], [8.737, 7.037, 0.23], [6.807, 4.469, 6.205], [10.763, 0.217, 7.44], [5.355, 10.089, 8.782], [2.751, 5.447, 5.064], [10.159, 2.755, 7.566], [9.926, 1.613, 5.081], [5.82, 2.661, 2.58], [1.318, 3.18, 5.028], [6.018, 5.803, 9.705], [5.209, 7.678, 6.709], [10.473, 5.332, 9.929], [0.54, 1.565, 2.665], [2.452, 10.376, 8.36], [0.315, 10.61, 10.709], [9.213, 10.122, 3.535], [4.346, 4.77, 7.861], [5.337, 6.475, 1.727]], "Sn": [[8.378, 3.461, 7.003], [10.497, 8.609, 3.918], [0.498, 1.757, 6.285], [4.025, 9.041, 7.613], [2.98, 9.784, 4.685], [7.643, 10.916, 2.398], [2.546, 4.331, 0.862]]}}, "structure_relaxed_by_dft": {"cubic_cell_side_angstrom": 10.984, "positions_angstrom": {"Hf": [[6.14, 2.685, 4.552], [8.059, 5.417, 4.552]], "In": [[6.023, 5.979, 7.467], [0.826, 9.502, 7.073], [8.261, 5.623, 9.762], [3.079, 3.902, 6.472], [4.647, 1.746, 1.111], [0.154, 6.078, 6.494], [1.671, 7.595, 1.778], [4.231, 6.184, 3.801], [3.023, 1.359, 8.985], [8.106, 2.407, 10.771], [6.179, 8.791, 5.137], [6.187, 0.58, 7.596], [5.356, 3.728, 9.396], [8.638, 0.093, 5.379], [2.282, 9.611, 10.355], [0.947, 1.471, 0.679], [0.328, 3.608, 9.103], [4.74, 9.496, 2.05], [9.772, 5.536, 1.454], [9.744, 2.548, 3.194], [2.495, 1.768, 3.819], [4.503, 6.901, 10.723], [9.821, 0.338, 9.242], [1.063, 4.958, 3.766], [6.887, 10.02, 10.229], [9.953, 8.753, 0.051], [7.199, 7.674, 1.585], [1.275, 6.592, 9.295], [6.241, 4.57, 1.781], [8.724, 8.32, 7.247]], "O": [[0.636, 4.438, 1.547], [7.411, 9.926, 6.588], [1.37, 5.071, 7.795], [5.922, 4.961, 3.954], [7.998, 3.376, 4.172], [3.26, 7.916, 9.132], [3.263, 8.607, 0.947], [2.589, 5.972, 10.764], [7.327, 1.826, 6.387], [4.764, 2.006, 8.169], [2.453, 8.574, 6.242], [0.038, 7.683, 7.864], [1.931, 2.962, 10.345], [10.096, 9.204, 5.794], [3.024, 0.568, 10.967], [8.284, 9.696, 0.876], [10.227, 2.142, 10.33], [1.446, 9.023, 3.454], [10.529, 7.668, 2.067], [0.104, 6.781, 4.591], [9.974, 4.647, 3.44], [7.768, 7.345, 5.309], [6.052, 2.268, 10.67], [5.93, 0.035, 1.177], [1.737, 0.329, 5.36], [4.498, 4.154, 0.419], [2.594, 5.84, 2.474], [2.928, 2.65, 1.98], [0.877, 8.035, 10.763], [3.626, 0.001, 3.183], [5.86, 8.482, 0.162], [7.728, 3.716, 8.884], [7.964, 6.622, 8.002], [6.963, 0.726, 4.117], [8.623, 1.54, 1.694], [8.028, 6.152, 2.679], [8.968, 9.317, 9.179], [4.145, 2.626, 5.075], [8.072, 4.354, 0.645], [9.415, 4.985, 6.128], [7.754, 0.751, 9.288], [1.864, 2.418, 7.624], [4.616, 10.219, 5.99], [6.641, 9.144, 3.053], [4.271, 8.306, 3.904], [8.718, 7.042, 0.222], [6.818, 4.467, 6.181], [10.738, 0.218, 7.43], [5.34, 10.058, 8.76], [2.729, 5.475, 5.108], [10.159, 2.761, 7.561], [9.92, 1.622, 5.077], [5.806, 2.674, 2.587], [1.314, 3.18, 5.027], [6.019, 5.802, 9.698], [5.206, 7.663, 6.685], [10.457, 5.339, 9.937], [0.554, 1.561, 2.664], [2.451, 10.359, 8.354], [0.303, 10.612, 10.695], [9.229, 10.121, 3.503], [4.356, 4.755, 7.854], [5.316, 6.487, 1.758]], "Sn": [[8.378, 3.454, 6.998], [10.495, 8.598, 3.895], [0.498, 1.752, 6.285], [4.01, 9.009, 7.599], [2.976, 9.766, 4.668], [7.641, 10.911, 2.39], [2.538, 4.32, 0.876]]}}, "run_times": ["melt and quench on the learned potential PET-MAD-S 1.6, 6 runs (97 to 102 atoms): 11,558 to 18,679 s each on 4 vCPUs (AMD EPYC).", "r²SCAN response to a field in our DFT code, 4 runs (97 to 102 atoms): 29 to 35 s each on one H100."]}